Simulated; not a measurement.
{"formula": "IrGeP", "space_group": "Pmn2_1", "property": "Seebeck coefficient against doping and temperature", "of": {"carriers": "electrons"}, "method": {"name": "Boltzmann equation at a constant relaxation time, on r²SCAN's bands with spin–orbit coupling", "program": "The DFT code and BoltzTraP2 26.3.1", "known_error": "In our tests on six undoped semimetals at 300 K, it had the wrong sign in four, and missed the measured coefficients by 9 to 177 μV/K. In later tests with the DFT code on ScAs and WSi₂, whose bands overlap by over 1 eV, it had the right signs, and missed their small coefficients by up to 7 μV/K. In our tests on 18 doped crystals with gaps under 1 eV in r²SCAN, it missed 76 measured coefficients by 24 μV/K in the median, and nine in ten by under 100."}, "notes": ["BoltzTraP2 interpolated the bands from 442 k-points that symmetry leaves distinct, and misses further points near the edges by about 2 meV.", "The undoped values hang on the gap, and the coefficient above all on the assumption that electrons and holes have the same relaxation time.", "Each mass is that of one parabolic band with as many electrons and the same conductivity or Seebeck coefficient. Those are of the electrons alone, and count the undoped crystal's own among them.", "The values without an axis are for grains of all orientations side by side.", "While one sign of carrier conducts, the coefficient depends on how the relaxation time changes with energy, and not on its length. The second set of values has scattering in proportion to the density of states, which in doped crystals missed measurements by more, nearly always falling short, and sometimes had the wrong sign.", "The highest power factor is sought among the dopings of 10¹⁷ to 10²¹ per cm³ that give the coefficient the carriers' own sign, and leave the Fermi level within 0.5 eV of the gap.", "Doping only moves the Fermi level in the static crystal's bands, which is crude at 10²¹ per cm³. Phonon drag and polarons are left out, and whether the crystal can be so doped or so heated isn't calculated."], "caution": "Some of these results are doubtful; see the notes after them.", "structure": {"cell": {"a": 2.904, "b": 5.388, "c": 6.101}, "sites": [["Ir", "2a", 0, 0.2265, 0], ["Ge", "2a", 0, 0.4099, 0.3724], ["P", "2a", 0, 0.0816, 0.6323]], "relaxed_in": "r²SCAN", "starting_structure": "a calculated one from the Alexandria database"}, "values": {"net_doping_per_cm3": [1e+18, 1e+19, 1e+20, 1e+21], "seebeck_coefficient_microvolt_per_K": {"300 K": [-143, -314, -154, -41], "600 K": [90, -41, -221, -81], "900 K": [90, 62, -141, -116]}, "seebeck_coefficient_with_scattering_by_density_of_states_microvolt_per_K": {"300 K": [227, -186, -94, -20], "600 K": [136, 117, -115, -40], "900 K": [76, 70, -21, -57]}, "seebeck_coefficient_by_axis_microvolt_per_K": {"a": {"300 K": [-173, -318, -158, -46], "600 K": [40, -92, -232, -88], "900 K": [26, -2, -182, -125]}, "b": {"300 K": [-354, -316, -150, -36], "600 K": [-141, -233, -222, -72], "900 K": [-109, -131, -217, -106]}, "c": {"300 K": [238, -287, -166, -52], "600 K": [299, 249, -189, -97], "900 K": [289, 280, 91, -130]}}, "conductivity_over_relaxation_time_1e18_per_ohm_m_s": {"300 K": [0.081, 0.4, 4.0, 36], "600 K": [1.1, 1.1, 3.9, 34], "900 K": [4.1, 4.1, 5.1, 32]}, "conductivity_over_relaxation_time_by_axis_1e18_per_ohm_m_s": {"a": {"300 K": [0.063, 0.33, 3.3, 34], "600 K": [0.84, 0.86, 3.4, 33], "900 K": [3.1, 3.1, 4.4, 31]}, "b": {"300 K": [0.11, 0.76, 7.4, 58], "600 K": [1.1, 1.4, 6.9, 55], "900 K": [4.2, 4.3, 7.7, 51]}, "c": {"300 K": [0.067, 0.12, 1.2, 15], "600 K": [1.4, 1.1, 1.4, 15], "900 K": [5.1, 4.8, 3.3, 14]}}, "undoped_seebeck_coefficient_microvolt_per_K": {"300 K": 135, "600 K": 105, "900 K": 93}, "undoped_seebeck_coefficient_with_scattering_by_density_of_states_microvolt_per_K": {"300 K": 261, "600 K": 137, "900 K": 76}, "undoped_seebeck_coefficient_by_axis_microvolt_per_K": {"a": {"300 K": 111, "600 K": 56, "900 K": 30}, "b": {"300 K": -139, "600 K": -126, "900 K": -107}, "c": {"300 K": 330, "600 K": 302, "900 K": 290}}, "undoped_conductivity_over_relaxation_time_1e18_per_ohm_m_s": {"300 K": 0.088, "600 K": 1.1, "900 K": 4.2}, "undoped_conductivity_over_relaxation_time_by_axis_1e18_per_ohm_m_s": {"a": {"300 K": 0.065, "600 K": 0.85, "900 K": 3.1}, "b": {"300 K": 0.079, "600 K": 1.1, "900 K": 4.1}, "c": {"300 K": 0.12, "600 K": 1.5, "900 K": 5.2}}, "undoped_carriers_of_each_sign_per_cm3": {"300 K": 5.5e+17, "600 K": 9.8e+18, "900 K": 4.4e+19}, "fermi_level_above_the_conduction_band_bottom_eV": {"300 K": [-0.08, -0.02, 0.06, 0.26], "600 K": [-0.11, -0.09, 0.02, 0.25], "900 K": [-0.11, -0.1, -0.03, 0.23]}, "conductivity_mass_in_electron_masses": {"300 K": [0.71, 0.71, 0.71, 0.79], "600 K": [0.73, 0.73, 0.74, 0.82], "900 K": [0.77, 0.77, 0.78, 0.87]}, "seebeck_mass_in_electron_masses": {"300 K": [1.2, 1.2, 1.4, 1.4], "600 K": [1.4, 1.4, 1.4, 1.4], "900 K": [1.4, 1.4, 1.4, 1.5]}, "highest_power_factor_over_relaxation_time_1e10_W_per_m_K2_s": {"300 K": 10, "600 K": 26, "900 K": 44}, "doping_at_that_power_factor_per_cm3": {"300 K": 2e+20, "600 K": 4e+20, "900 K": 8e+20}, "seebeck_coefficient_at_that_power_factor_microvolt_per_K": {"300 K": -117, "600 K": -136, "900 K": -131}, "gap_of_these_bands_eV": 0.15}, "ground_state": {"method": "r²SCAN", "program": "dft", "energy_above_hull_meV_per_atom": 10, "magnetic_order": "none"}, "notes_on_the_results": {"notes": ["The undoped crystal's own electrons and holes change the coefficient by 10 μV/K or more up to 10¹⁸ per cm³ at 300 K, up to 10²⁰ at 600 K and up to 10²⁰ at 900 K, and the second set's often at heavier doping and lower temperature too. Those values, of which some even have their sign reversed, hang on the gap, and on giving electrons and holes the same relaxation time. r²SCAN usually makes a gap too narrow. HSE06 gives these bands a gap of 0.45 eV.", "The bands have a gap of 0.15 eV, against a gap of 0.17 eV without spin–orbit coupling. A narrow gap or an overlap can change much with the method, and these results with it.", "Within 0.3 eV of their bottom, the conduction bands have minima at a point near k = (0.3, 0, 0) (2 valleys, in one spin–orbit branch) and at a point near k = (0.31, 0, 0) (2 valleys, in one spin–orbit branch, 0.06 eV higher). Here k is in the reciprocal axes of the conventional cell. Valleys with a barrier of under 15 meV between them count as one. Where the coupling parts the spins, a valley that is named for a point may lie beside it.", "The remaining notes are on the crystal's structure and ground state.", "In r²SCAN, a gap as narrow as this crystal's is often half the real one, or less."]}, "run_times": {"this_property": ["r²SCAN+SOC single point with band energies, 3 runs (6 atoms, 200 k-points): from 9 s (bands at 156 k-points) to 24 s (bands at 233 k-points) on 16 vCPUs, summing to 50 s.", "r²SCAN+SOC single point with band energies (6 atoms, 200 k-points, bands at 9 k-points): 35 s on 4 vCPUs (Intel Xeon).", "BoltzTraP2, band interpolation and Boltzmann transport (6 atoms, 10 bands, 442 irreducible k-points): 33 s on 4 vCPUs (AMD EPYC).", "BoltzTraP2, band interpolation and search for valleys (6 atoms, 10 bands, 442 irreducible k-points): 27 s on 4 vCPUs (AMD EPYC).", "Together these used 20 vCPU-minutes."]}}